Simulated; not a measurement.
{"formula": "As2O3", "space_group": "P2_1", "property": "lattice thermal conductivity", "of": {"temperature_K": 300}, "method": {"name": "the phonons' Boltzmann equation with three-phonon, four-phonon and isotope scattering, and wave-like tunnelling between branches, on forces from r²SCAN+rVV10", "program": "The DFT code, phono3py 4.13 and FourPhonon 1.3, with our own scripts for the force constants", "known_error": "In our test of r²SCAN+rVV10 near 300 K on 14 crystals of layers or chains, and none of molecules, it was typically a factor of 1.4 from the measured value, and mostly too high."}, "notes": ["The conductivity is a mean over directions, for the perfect lattice as it is at 0 K, whether or not that survives to this temperature.", "The force constants were fitted to the forces in 142 randomly displaced supercells, with Born charges found by perturbation theory with r²SCAN.", "The strongest bonds set the cubic forces' share, which says little of a loosely held atom.", "The carriers' medians are weighted by the heat that each mode carries, and that of the free path needn't be the product of the other two. These medians follow whichever modes still carry the heat, so more scattering can raise them.", "Branches are counted from the lowest at each wavevector.", "The phonons' mesh has 385 wavevectors, and a listed mode's share of the heat is that of all its equivalent wavevectors together. The modes nearest Γ also stand for the longer waves that the mesh misses, so their shares, and those of the lowest frequencies, depend on the mesh. The four-phonon rates are sampled at random, so the lifetime and share of a mode that is scattered mostly that way can be far off.", "Tunnelling between branches is in the conductivity, and is left out of the shares of the heat and of the medians.", "An element's sites are numbered in the order in which the structure lists them.", "Wavevectors q are in the reciprocal axes of the conventional cell.", "The remaining notes are on the crystal's structure and ground state.", "A crystal with this formula and space group has been made, but this one began from another, predicted structure, and needn't have the same arrangement of atoms.", "The gap in r²SCAN+rVV10 is typically 20 to 30% too narrow, by our tests."], "caution": "Some of these results are doubtful; see the notes after them.", "values": {"conductivity_W_per_m_K": 1.4, "conductivity_by_axis_W_per_m_K": {"a": null, "b": 2.3, "c": null}, "principal_conductivities_W_per_m_K": [null, null, 2.3], "isotopically_pure_conductivity_W_per_m_K": 1.4, "conductivity_in_100_nm_grains_W_per_m_K": 1.3, "frequency_below_which_heat_is_carried_in_100_nm_grains_cm-1": {"50%": 60, "90%": 639}, "percent_of_heat_by_the_lowest_three_branches_in_100_nm_grains": 40, "lattice_thermal_diffusivity_mm2_per_s": 0.72, "isochoric_heat_capacity_MJ_per_m3_K": 1.98, "heat_carriers": {"median_free_path_nm": 4.8, "median_speed_km_per_s": 1.7, "median_lifetime_ps": 2.8, "percent_of_heat_capacity_that_carries_half_the_heat": 3.0}, "frequency_below_which_heat_is_carried_cm-1": {"50%": 52, "90%": 566}, "percent_of_heat_by_frequency_cm-1": {"0 to 100": 75, "100 to 200": 5, "200 to 300": 5, "300 to 400": 2, "400 to 500": 1, "500 to 600": 3, "600 to 700": 4, "700 to 800": 5}, "percent_of_heat_by_branch": {"1": 14, "2": 19, "3": 13, "4": 4, "5": 4, "6": 4, "7 to 60": 43}, "modes_that_carry_the_most_heat": [{"branch": 3, "at": "q = (1/7, 0, 0)", "equivalent_wavevectors": 2, "frequency_cm-1": 22, "speed_km_per_s": 3.5, "lifetime_ps": 20, "percent_of_heat": 2.3}, {"branch": 2, "at": "q = (0, 1/11, 0)", "equivalent_wavevectors": 2, "frequency_cm-1": 15, "speed_km_per_s": 2.2, "lifetime_ps": 40, "percent_of_heat": 2.2}, {"branch": 2, "at": "q = (1/7, 0, 0)", "equivalent_wavevectors": 2, "frequency_cm-1": 15, "speed_km_per_s": 2.3, "lifetime_ps": 40, "percent_of_heat": 2.0}, {"branch": 3, "at": "q = (0, 1/11, 1/5)", "equivalent_wavevectors": 4, "frequency_cm-1": 30, "speed_km_per_s": 3.3, "lifetime_ps": 8.6, "percent_of_heat": 1.9}, {"branch": 3, "at": "q = (0, 1/11, 0)", "equivalent_wavevectors": 2, "frequency_cm-1": 29, "speed_km_per_s": 3.8, "lifetime_ps": 9.8, "percent_of_heat": 1.5}, {"branch": 2, "at": "q = (0, 1/11, 1/5)", "equivalent_wavevectors": 4, "frequency_cm-1": 22, "speed_km_per_s": 2.2, "lifetime_ps": 15, "percent_of_heat": 1.5}, {"branch": 1, "at": "q = (0, 1/11, 1/5)", "equivalent_wavevectors": 4, "frequency_cm-1": 20, "speed_km_per_s": 1.9, "lifetime_ps": 19, "percent_of_heat": 1.3}, {"branch": 2, "at": "q = (1/7, 1/11, 0)", "equivalent_wavevectors": 4, "frequency_cm-1": 22, "speed_km_per_s": 2.2, "lifetime_ps": 14, "percent_of_heat": 1.3}], "heat_capacity_weighted_anharmonic_linewidth_percent_of_frequency": 3.7, "that_linewidth_without_four_phonon_scattering_percent": 2.2, "cubic_forces_at_classical_thermal_displacements_percent_of_harmonic": 15, "four_phonon_percent_of_heat_carrying_phonons_scattering": 33, "tunnelling_percent_of_conductivity": 19}, "structure": {"cell": {"a": 8.049, "b": 4.536, "c": 8.886, "beta": 101.8}, "sites": [["As", "2a", 0.0603, 0, 0.1257], ["As", "2a", 0.1342, 0.3475, 0.559], ["As", "2a", 0.3647, -0.0137, 0.9466], ["As", "2a", 0.4265, 0.4261, 0.3741], ["O", "2a", 0.0238, 0.3774, 0.0696], ["O", "2a", 0.0743, 0.7269, 0.5348], ["O", "2a", 0.2186, 0.3056, 0.3859], ["O", "2a", 0.281, -0.0229, 0.1199], ["O", "2a", 0.4274, 0.3662, 0.9584], ["O", "2a", 0.4552, 0.602, 0.5605]], "relaxed_in": "r²SCAN+rVV10", "starting_structure": "a calculated one from the Alexandria database"}, "ground_state": {"method": "r²SCAN+rVV10", "program": "dft", "energy_above_hull_meV_per_atom": 8, "magnetic_order": "none"}, "notes_on_the_results": {"notes": ["The direction of the lowest principal value lies 3° from the normal to a and b.", "The lowest value by direction isn't settled, since much of it is tunnelling between modes, which this method overestimates across weakly bound layers or chains. So only the highest counts as a value.", "The conductivity would be 58% higher without four-phonon scattering, and 2% lower in the relaxation-time approximation.", "Our own correction for the longest sound waves, which phono3py's mesh samples poorly, gives 8% of the conductivity.", "The grains' walls are taken to scatter every phonon. The conductivity in grains includes 0.27 W/(m K) of tunnelling, which was calculated again with the walls' scattering added to the modes' widths.", "Tunnelling isn't calculated again for the mean values without four-phonon scattering and with one isotope of each element, but is held at 0.27 W/(m K).", "By the fitted force constants, the lowest optical mode at Γ is 34 cm⁻¹, moving the atoms mostly along b, with 74% of its kinetic energy on As (44% on As3 and 21% on As4) and 26% on O (11% on O5); and the lowest mode of the waves that double the cell, at q = (0, 0, 1/2), is 25 cm⁻¹, moving the atoms mostly along b, with 76% of its kinetic energy on As (51% on As3 and 21% on As1) and 24% on O (11% on O5). Under 40 cm⁻¹ the fit can be off by tens of cm⁻¹, and can hide a weak instability. A mode can be low because its atoms are heavy, so these shares needn't show which atom is held most loosely.", "A separate calculation of its harmonic spectrum, by frozen waves, found no imaginary mode at its own wavevectors.", "The remaining notes are on the crystal's structure and ground state.", "The crystal's relaxation moved far from the starting structure.", "The crystal lies 8 meV per atom above another structure of this formula, a measured one (COD 9009693) in space group P2_1/c."]}, "run_times": {"this_property": ["Drawing of randomly displaced supercells: 3 s on 4 vCPUs (AMD EPYC).", "r²SCAN+rVV10 single point, 146 runs: from 6 s (60 atoms, 4 k-points) to 64 s (100 atoms, 6 k-points) on 16 vCPUs (Intel Xeon), summing to 40 min.", "r²SCAN DFPT permittivity and Born charges with their ground state (20 atoms, 32 k-points, further k-points of its own for the field's response): 21 s on 16 vCPUs (Intel Xeon).", "phono3py and FourPhonon, phonon Boltzmann transport with three-phonon scattering and randomly sampled four-phonon processes, after a fit of force constants to given forces (20 atoms, 385 three-phonon q-points): 15 min on 16 vCPUs (AMD EPYC).", "Together these used 15 vCPU-hours."]}}